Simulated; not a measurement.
{"formula": "CsRbGeTe3", "space_group": "C2/m", "property": "Bader charges", "method": {"name": "r²SCAN+rVV10, with Bader's analysis of the density", "program": "our DFT code", "known_error": "In our tests on over 100 crystals, our DFT code's and VASP's mean charges of an element differed by 0.01 e in the median, and by about 0.3 e at most, in perchlorates, where our DFT code's match a calculation with all the electrons."}, "notes": ["Sites are numbered by element in the order of the structure's list, and are given only where an element's atoms differ by 0.05 e or more.", "A Bader charge is not an oxidation state: in a salt it's usually smaller, and in an alloy it also counts how the atoms share the space.", "Our own script averages the atoms' charges, and gives any maximum of the density on a bond between two like atoms of a non-metal or metalloid to those atoms.", "The values leave out spin–orbit coupling.", "The remaining notes are on the crystal's structure and ground state.", "Without spin–orbit coupling, a narrow gap in r²SCAN+rVV10 of a compound of Sb, Te, Hg or Tl can be too wide as well as too narrow.", "With spin–orbit coupling a gap in r²SCAN+rVV10 is usually too narrow, so it needn't be nearer the real one than the gap without."], "structure": {"cell": {"a": 14.808, "b": 7.688, "c": 10.831, "beta": 124.04}, "sites": [["Cs", "4i", 0.199, 0, 0.8305], ["Rb", "4i", 0.4087, 0, 0.63], ["Ge", "4i", 0.1215, 0, 0.1909], ["Te", "4g", 0, 0.2525, 0], ["Te", "4i", 0.11, 0, 0.4151], ["Te", "4i", 0.3102, 0, 0.2417]], "relaxed_in": "r²SCAN+rVV10", "starting_structure": "a calculated one from the Open Quantum Materials Database"}, "values": {"mean_charges_e": {"Cs": 0.78, "Rb": 0.8, "Ge": 0.48, "Te": -0.69}, "charges_of_unlike_sites_e": {"Te1": -0.55, "Te2": -0.74, "Te3": -0.78}, "mean_basin_volumes_Å3": {"Cs": 41.8, "Rb": 31.0, "Ge": 20.6, "Te": 54.0}}, "ground_state": {"method": "r²SCAN+rVV10", "program": "our DFT code", "energy_above_hull_meV_per_atom": 23, "magnetic_order": "none"}, "notes_on_the_results": {"notes": ["The remaining notes are on the crystal's structure and ground state.", "The crystal's relaxation began in space group P-1 with 12 atoms in the primitive cell, and ended within 0.03 Å of the higher symmetry of space group C2/m."]}, "run_times": {"this_property": ["Our DFT code, r²SCAN+rVV10 single point with Bader charges (12 atoms, 100 k-points): 36 s on 16 vCPUs (Intel Xeon)."]}}